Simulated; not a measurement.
{"formula": "C18H12Dy2O14", "space_group": "P-1", "property": "Bader charges", "method": {"name": "r²SCAN+rVV10, with Bader's analysis of the density", "program": "our DFT code", "known_error": "In our tests on ten compounds of lanthanides with 4f in the core, our DFT code's charge on the lanthanide was 0.03 to 0.08 e higher than VASP's, and no other element's differed by more."}, "notes": ["Sites are numbered by element in the order of the structure's list, and are given only where an element's atoms differ by 0.05 e or more.", "A Bader charge is not an oxidation state: in a salt it's usually smaller, and in an alloy it also counts how the atoms share the space.", "Our own script averages the atoms' charges, and gives any maximum of the density on a bond between two like atoms of a non-metal or metalloid to those atoms.", "The remaining notes are on the crystal's structure and ground state.", "Dy is calculated as trivalent, with its 4f electrons held in the core, so their moment and levels are left out. Its PAW file is pslibrary's, regenerated with an added f projector that was set by agreement with VASP.", "The gap in r²SCAN+rVV10 is usually too narrow, but the 4f levels that are left out, above all Pr's and Tb's, can really lie inside a wide gap, and make the real one narrower still."], "structure": {"cell": {"a": 7.028, "b": 7.487, "c": 10.1, "alpha": 75.06, "beta": 72.07, "gamma": 87.9}, "sites": [["Dy", "2i", 0.1862, 0.2844, 0.487], ["H", "2i", 0.2243, 0.4154, 0.1509], ["H", "2i", 0.1895, 0.8028, 0.0857], ["H", "2i", 0.3384, 0.3924, 0.8994], ["H", "2i", 0.2774, 0.6619, 0.3271], ["H", "2i", 0.4387, 0.8069, 0.8494], ["H", "2i", 0.4922, 0.5869, 0.3286], ["C", "2i", 0.0651, 0.4893, 0.8575], ["C", "2i", 0.126, 0.4508, 0.0851], ["C", "2i", 0.1296, 0.464, 0.7095], ["C", "2i", 0.1905, 0.4395, 0.9436], ["C", "2i", 0.2124, 0.9886, 0.2761], ["C", "2i", 0.3264, 0.8879, 0.0478], ["C", "2i", 0.3602, 0.9971, 0.1322], ["C", "2i", 0.419, 0.9286, 0.5569], ["C", "2i", 0.4655, 0.89, 0.916], ["O", "2i", 0.0354, 0.5326, 0.6205], ["O", "2i", 0.1142, 0.8358, 0.3437], ["O", "2i", 0.1961, 0.1278, 0.3246], ["O", "2i", 0.25, 0.9878, 0.6053], ["O", "2i", 0.2719, 0.3587, 0.675], ["O", "2i", 0.3578, 0.5517, 0.3309], ["O", "2i", 0.4722, 0.7655, 0.5908]], "relaxed_in": "r²SCAN+rVV10", "starting_structure": "a measured one from the Crystallography Open Database"}, "values": {"mean_charges_e": {"Dy": 2.32, "H": 0.27, "C": 0.56, "O": -1.28}, "charges_of_unlike_sites_e": {"H1": 0.1, "H2": 0.08, "H3": 0.09, "H4": 0.64, "H5": 0.09, "H6": 0.65, "C1": -0.02, "C2": -0.02, "C3": 1.67, "C4": -0.02, "C5": 1.73, "C6": -0.02, "C7": -0.04, "C8": 1.74, "C9": -0.02}, "mean_basin_volumes_Å3": {"Dy": 12.9, "H": 4.6, "C": 9.2, "O": 15.7}}, "ground_state": {"method": "r²SCAN+rVV10", "program": "our DFT code", "energy_above_hull_meV_per_atom": 135, "magnetic_order_without_4f_moments": "none"}, "notes_on_the_results": {"notes": ["The basins leave out 5% of the cell, where the density is under 0.001 electrons per bohr³."]}, "run_times": {"this_property": ["Our DFT code, r²SCAN+rVV10 single point with Bader charges (46 atoms, 84 k-points): 40 s on 16 vCPUs (AMD EPYC)."]}}